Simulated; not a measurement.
{"formula": "Cs2RbRuO4", "space_group": "C2", "property": "band gap", "method": {"name": "HSE06, without phonons or spin–orbit coupling", "program": "dft", "known_error": "In our one test on a magnet of a 4d or 5d metal HSE06's gap was about 2 eV wider than the measured one, and in 44 magnetic insulators of 3d metals it missed by 0.7 eV on average."}, "notes": ["Whether the gap is direct is judged in the zone of the magnetic cell, which is twice as large as the crystal's primitive cell and folds its bands.", "An atomic sphere holds only a third to three quarters of a 4d or 5d ion's spin.", "The remaining notes are on the crystal's structure and ground state.", "r²SCAN can choose the wrong magnetic order, or give one to a crystal that really has none."], "caution": "The crystal's structure or ground state is in some doubt; see the notes after the results.", "structure": {"cell": {"a": 9.046, "b": 7.644, "c": 6.973, "beta": 130.34}, "sites": [["Cs", "2a", 0, 0, 0], ["Cs", "2b", 0, 0.7244, 0.5], ["Rb", "2a", 0, 0.5018, 0], ["Ru", "2b", 0, 0.2119, 0.5], ["O", "4c", 0.1454, 0.3101, 0.8132], ["O", "4c", 0.185, 0.096, 0.5179]], "relaxed_in": "r²SCAN", "starting_structure": "a calculated one from the Alexandria database"}, "values": {"band_gap_eV": 2.23, "gap_type": "indirect, but nearly direct", "least_direct_gap_eV": 2.24, "sizes_of_the_largest_moments_within_atomic_spheres_μB": {"Ru": 0.48}}, "ground_state": {"method": "r²SCAN", "program": "dft", "energy_above_hull_meV_per_atom": 39, "band_gap_eV": 0.92, "magnetic_order": "antiferromagnetic"}, "notes_on_the_results": {"notes": ["The remaining notes are on the crystal's structure and ground state.", "The crystal's relaxation began in space group I-4 with 8 atoms in the primitive cell, and didn't keep that symmetry.", "The ground state leaves out spin–orbit coupling, which is strong on Ru, and can change or remove the moments, and with them the order and any gap."]}, "run_times": {"this_property": ["HSE06 single point with band energies (16 atoms, 24 k-points, bands at 4 k-points, spin-polarised): 54 s on 16 vCPUs (Intel Xeon)."]}}